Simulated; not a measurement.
{"formula": "La2O2ICl", "space_group": "P4mm", "property": "electric field gradients and quadrupole couplings", "method": {"name": "r²SCAN", "program": "dft", "known_error": "In our tests on 74 crystals, 83 quadrupole couplings of various elements lay typically 10% from the measured ones, and within 25% four times in five, though small ones can be far off."}, "notes": ["The gradients are for atoms at rest. Vzz is the tensor's principal value of largest size. A coupling is the size of eQVzz/h, for the isotope's tabulated quadrupole moment Q (Stone, IAEA, INDC(NDS)-0833, 2021). A site's number counts its element's sites in the structure's order.", "Spin–orbit coupling is left out, which can move the gradients at and beside I. In our tests it moved some heavy elements' by next to nothing, and Bi's in Bi₂Se₃ by over half.", "The remaining notes are on the crystal's structure and ground state.", "The gap in r²SCAN is typically 20 to 30% too narrow, by our tests.", "With spin–orbit coupling a gap in r²SCAN is usually too narrow, so it needn't be nearer the real one than the gap without."], "values": {"sites": {"La1": {"Vzz_1e21_V_per_m2": 10.2, "asymmetry": 0.0, "isotope": "139La", "quadrupole_coupling_size_MHz": 50.9, "highest_NQR_line_MHz": 10.9}, "La2": {"Vzz_1e21_V_per_m2": 10.9, "asymmetry": 0.0, "isotope": "139La", "quadrupole_coupling_size_MHz": 54.3, "highest_NQR_line_MHz": 11.6}, "O": {"Vzz_1e21_V_per_m2": -0.73, "asymmetry": 0.3, "isotope": "17O", "quadrupole_coupling_size_MHz": 0.452, "highest_NQR_line_MHz": 0.133}, "I": {"Vzz_1e21_V_per_m2": 4.32, "asymmetry": 0.0, "isotope": "127I", "quadrupole_coupling_size_MHz": 71.8, "highest_NQR_line_MHz": 21.6}, "Cl": {"Vzz_1e21_V_per_m2": -4.66, "asymmetry": 0.0, "Vzz_axis": "along c", "isotope": "35Cl", "quadrupole_coupling_size_MHz": 9.2, "highest_NQR_line_MHz": 4.6}}}, "structure": {"cell": {"a": 4.128, "c": 8.19}, "sites": [["La", "1a", 0, 0, 0], ["La", "1b", 0.5, 0.5, 0.294], ["O", "2c", 0.5, 0, 0.152], ["I", "1a", 0, 0, 0.5315], ["Cl", "1b", 0.5, 0.5, 0.8437]], "relaxed_in": "r²SCAN", "starting_structure": "a calculated one, made by putting other elements into a structure from the Materials Project or the Crystallography Open Database and relaxing it with the learned potential PET-OMat"}, "ground_state": {"method": "r²SCAN", "program": "dft", "energy_above_hull_meV_per_atom": 23, "magnetic_order": "none"}, "notes_on_the_results": {"notes": ["By Löwdin's projections, Cl's p orbital along the axis of Vzz holds 1.88 electrons, and the two across it 1.82 each on average. These counts move charge from anions to cations, so they compare only between sites with like neighbours, and to about 0.03 electron. In our tests an imbalance of under 0.2 electron followed the gradient poorly."]}, "run_times": {"this_property": ["r²SCAN single point with electric field gradients (6 atoms, 294 k-points): 16 s on 4 vCPUs (Intel Xeon).", "r²SCAN single point (6 atoms, 294 k-points): 22 s on 4 vCPUs (Intel Xeon).", "Together these used 2.5 vCPU-minutes."]}}